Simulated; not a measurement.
{"film": "amorphous InGaZnO₄ of low density (5.24 g/cm³)", "defect": "one added H", "series": "Added H atoms in amorphous InGaZnO₄ of low density (5.24 g/cm³), from site to site", "method": "Plane-wave PAW DFT in our DFT code, at the one k-point (¼, ¼, ¼) and at the film's own fixed lattice. r²SCAN found the structures, with the middle of a smooth cutoff at 330 eV in the searches and then at 540 eV. HSE06, DD-PBE0 and HISS are single points at those structures, at 510 eV. DD-PBE0 has 1/ε∞ = 0.307 of exact exchange, by the film's calculated ε∞, and HISS is a double range-separated hybrid. An even number of electrons was relaxed without spin, and then tested for a lower magnetic state in r²SCAN, but in the hybrids only at saddles with a narrow gap. \"HSE06, relaxed\" is no single point, but has each structure converged again in HSE06. At each charge DFT relaxed starting structures about the site, and for a full shell that stayed there a learned potential proposed more. The lowest form at the site was taken, which needn't be the lowest in the cell. Where hops were searched, it then settled, step by step, into any lower minimum that it reaches with its electrons kept, either over less than 0.2 eV or, if that minimum is no hop away, by a way no higher than its lowest hop. Values are for the settled form unless they say otherwise. H was searched throughout one sphere, of radius 3.5 Å about an O, so its forms lie at different places. At +1 it's a hydroxyl. At −1 it was searched as H⁻ on metal, and separately as a hydroxyl beside two electrons that metals trap within 4.2 Å of the H, and a level takes the lower of those in each method unless it says otherwise. That second search mostly began by drawing two metals together as the O between them made way. It had no learned potential, hops or settling, so how fast its form arises is unknown, and charge 0 wasn't started from it. A formation energy has the Fermi level at the conduction edge, counts O from ½O₂ and H from ½H₂ at rest, and has Kumagai and Oba's correction for a charge's images. A level (q/q′) is the Fermi level at which those charges tie. Levels are counted from the same method's conduction edge in the perfect cell, with its atoms at rest, so a negative one is in the gap and a positive one in the band. That edge is at Γ, from a 2×2×2 mesh. Electrons that spread over more than a quarter of the atoms are the band's, and give no value. Atoms' shares and charges, lengths and harmonic wavenumbers are r²SCAN's. A free energy adds the ideal gas and three modes for each atom that comes or goes, and no other change in the film's vibrations or edges. To see whether the glass itself had relaxed, each full shell's form was undone, with any missing O put back in the best of up to 25 holes. A form one hop away wasn't, and may include such a gain. It's the end of one of the lowest few hops, and others may end lower. In, Ga and Zn count as bonded to O within 2.65, 2.35 and 2.5 Å, and to H within 2.45, 2.2 and 2.25. A bond to O is broken or made if it passes that by 0.15 Å on both sides. Coordinates are in Å from the O, the vacant site, the H or the middle of two H.", "film's_making": "The film is modelled by 8 cubic, periodic and stoichiometric cells of 168 atoms, with no surface and no hydrogen of their own. A learned potential cooled each from a melt, at 10 K/ps from 1,900 to 700 K, in a swollen box that it then released, which left it less dense, with wider voids. r²SCAN relaxed the cells to zero pressure, though a cube keeps a shear stress of about 1 GPa, and aged them: it put a vacancy (neutral, and +2) or a proton at each O, or a hydride beside each metal atom, relaxed, undid that and relaxed again, and kept any form that was over 0.04 eV lower with no O–O or metal–metal bond. A wider search can still find lower ones. A sputtered or ALD film isn't made so, and its structure may differ.", "known_errors": "At 34 sites r²SCAN's search was repeated with twice the effort and another seed. Of their 60 forms, 49 kept their energy within 0.05 eV. Seven came out lower, by up to 0.4 eV (about 30% of r²SCAN's gap), and four higher, by up to 0.75. Forms in five compositions were relaxed again in cells eight times as large, in r²SCAN at the lower cutoff and with no new search. Some bare vacancies then gave their electrons to the band, and fell by 0.4 to 1.5 eV (30% of r²SCAN's gap or more), so the small cell can hold forms that a film wouldn't. They were all three neutral ones whose filled level lay within 0.3 eV of the conduction edge, three of 13 from there to 0.7, and seven of nine at +1 within 0.6, but none of 13 deeper forms. With electrons kept at the defect, 39 levels moved by 0.05 eV (root mean square; 4% of that gap), and 81 formation energies by 0.06, but 20 others, in which more than five atoms move over 0.5 Å, by 0.18 (15%). At the same structures, 16 r²SCAN levels differed in VASP by 0.04 eV, and 40 formation energies by 0.07 (root mean squares; 3 and 5% of the gap). From each method's conduction edge, 29 levels lay on average 0.57 eV higher in r²SCAN than in the RPA with G₀W₀'s edge, and 0.40 higher in HSE06 (19 and 14% of G₀W₀'s gap). DD-PBE0's and HISS's differed from the RPA's by 2 and 5% of it (root mean squares), though their gaps are 17% wider. Those tests were made before the hydroxyl was searched at −1. With about twice the starts its energy stayed within 0.05 eV at 17 of 24 sites, fell at six, by up to 0.3 eV (about 25% of r²SCAN's gap), and rose at one, by 0.4. A site then also starts from the whole cell's other minima, which lowered about one in eight, by a median of 0.3 eV and up to 1.2. Others may be missed by as much. In cells eight times as large, 20 forms with two electrons trapped beside one H were relaxed again too. Five of the nine whose filled level lay over r²SCAN's conduction edge or within 0.3 eV of it gave them to the band, but none of 11 deeper ones. With their electrons kept, their levels moved by 0.05 eV (root mean square; 3% of r²SCAN's gap). With the hydroxyl, 13 r²SCAN levels differed in VASP by 0.02 eV (2% of the gap), and 11 lay on average 0.57 eV over the RPA's, HSE06's 0.36 over, DD-PBE0's 0.04 under and HISS's 0.06 over (19, 12, 1 and 2% of G₀W₀'s gap). The correction for images puts its whole charge at the H, which by a model of two point charges lowers its level by about 0.02 eV.", "lab_check": "We found no measured thermodynamic level or formation energy of this defect in an amorphous film, so those and their trends with composition are unchecked. r²SCAN and HSE06 make H a shallow donor in crystalline ZnO, In₂O₃ and β-Ga₂O₃, as H or muonium is observed to be, while DD-PBE0 and HISS put its (+1/−1) level 0.3 eV under β-Ga₂O₃'s conduction edge. In dense amorphous InGaZnO₄ each method makes the lowest H⁺ stabler than the lowest H⁻ up to the conduction edge, in all eight cells, and in HSE06 no neutral atom was stable at any of 58 sites, as measured carriers and muons imply. A hydroxyl beside two trapped electrons, which was searched after that check, is stabler than the cell's lowest H⁺ at the edge in one of them in DD-PBE0 and HISS, and in none in r²SCAN or HSE06. With no bar set, H⁻'s filled level there (at the 50 or so sites where it stood out from the valence band) was on average 27% shallower in HSE06 than a measured state that grows with H but may be OH's, and 3 to 6% deeper in HISS and DD-PBE0. Five of hydrogen's harmonic wavenumbers in crystalline ZnO and In₂O₃ were 5.3% from measured ones in r²SCAN (root mean square, with the stretches' anharmonicity taken out), which just misses our bar of 5%. HSE06's gap of amorphous InGaZnO₄ is 21% under measured ones, and DD-PBE0's and HISS's are 8 to 9% over.", "cell": {"atoms": "In24 Ga24 Zn24 O96", "side_Å": 13.49, "film's_density_g/cm³": 5.24}, "site": "cell 6, site 143, an O that was chosen at random, apart from its cell's others", "cell's_gap_eV": {"r²SCAN": 1.4, "HSE06": 2.55, "DD-PBE0": 3.81, "HISS": 3.44, "HSE06, relaxed": 2.63}, "calculated_static_permittivity_in_the_correction": 10.0, "charges": [{"charge": "+1", "starting_structures": "46, of which 8 went to another place or bonding", "hydrogen_is": "a hydroxyl", "hydrogen": [{"nearest_O_Å": 0.972, "next_O_Å": 2.24, "between_those_O_Å": 3.12, "nearest_O's_metals": "Ga at 1.88 Å (4 O), Zn at 2.17 Å (4 O)", "Bader_charge_e": 0.6}], "from_the_chosen_site_Å": 2.95, "film's_change": {"furthest_move": "Zn by 1.05 Å", "move_over_0.5_Å": "1 Zn", "bonds_broken": "1 Zn–O", "bonds_made": "1 Zn–O"}, "atoms_within_3.5_Å_xyz": "H 0.00 0.00 0.00; O -0.30 0.35 0.86; O -0.42 -0.61 -2.11; Ga -1.53 -0.80 1.68; Zn 1.35 1.04 2.09; Zn -2.11 -1.45 -1.30; Zn 0.22 2.85 -0.40; O 1.76 2.30 0.62; Ga -1.22 0.97 -2.67; O -0.41 2.47 -2.10; O -0.72 -2.36 2.15; O -2.77 0.48 -1.79; O -2.99 -1.34 0.59", "H's_wavenumbers_cm⁻¹": [3632, 988, 604], "formation_energy_eV": {"r²SCAN": -0.59, "HSE06": -0.38, "DD-PBE0": 0.13, "HISS": -0.06, "HSE06, relaxed": -0.34}, "of_which_the_images'_correction_in_r²SCAN_eV": 0.13, "to_add_for_a_free_energy_eV": {"for its H, against 0.05 bar of H₂": {"100 °C": 0.44, "250 °C": 0.56}}}, {"charge": "0", "searched_without": "any start from the hydroxyl beside trapped electrons, which with one electron may be a form too, and the lowest", "starting_structures": "2, of which 1 trapped their charge elsewhere in the film and 1 gave electrons to the conduction band", "no_form": "r²SCAN found none here, and the hybrids weren't tried."}, {"charge": "−1", "searched_as": "H⁻ on metal", "starting_structures": "45, of which 14 went to another place or bonding", "hydrogen_is": "H on metal", "hydrogen": [{"nearest_O_Å": 2.689, "its_metals": "Zn at 1.64 Å (3 O), Zn at 1.80 Å (3 O)", "Bader_charge_e": -0.43}], "from_the_chosen_site_Å": 3.64, "film's_change": {"furthest_move": "Zn by 1.09 Å", "move_over_0.5_Å": "2 Zn", "bonds_broken": "1 Zn–O"}, "atoms_within_3.5_Å_xyz": "H 0.00 0.00 0.00; Zn 0.68 0.27 -1.47; Zn 1.47 -0.36 0.97; O 2.37 -1.10 -0.61; O 2.24 1.46 0.87; O -0.74 0.24 -2.76; O 1.23 -1.38 2.53; O -1.83 -2.15 -1.47; Zn 0.99 2.50 1.86; O 1.99 1.56 -2.13; Ga -2.31 -0.61 -2.36", "H's_wavenumbers_cm⁻¹": [1422, 1096, 549], "highest_filled_Kohn–Sham_level_with_over_8%_on_H,_where_near_or_over_the_valence_edge_eV": {"r²SCAN": -1.31, "HSE06": -2.35, "DD-PBE0": -3.58, "HISS": -3.17, "HSE06, relaxed": -2.49}, "formation_energy_eV": {"r²SCAN": 0.94, "HSE06": 0.71, "DD-PBE0": 0.18, "HISS": 0.29, "HSE06, relaxed": 0.65}, "of_which_the_images'_correction_in_r²SCAN_eV": 0.11, "a_lower_form_one_hop_away": {"hop": "H moves among the metals", "barrier_in_r²SCAN_eV": 0.4, "formation_energy_eV": {"r²SCAN": 0.63, "HSE06": 0.47, "DD-PBE0": -0.05, "HISS": 0.13, "HSE06, relaxed": 0.42}}, "to_add_for_a_free_energy_eV": {"for its H, against 0.05 bar of H₂": {"100 °C": 0.3}}}, {"charge": "−1", "searched_as": "a hydroxyl beside two trapped electrons", "starting_structures": "85, of which 21 went to another place or bonding, 23 gave electrons to the conduction band and 7 trapped their charge elsewhere in the film", "hydrogen_is": "a hydroxyl", "hydrogen": [{"nearest_O_Å": 0.988, "next_O_Å": 1.91, "between_those_O_Å": 2.88, "nearest_O's_metals": "Zn at 2.01 Å (4 O), Zn at 2.10 Å (4 O), Zn at 2.19 Å (4 O)", "Bader_charge_e": 0.61}], "trapped_electrons": {"of_the_highest_filled_level": "In with 3 O has 26% (and gains 0.86 e), Zn with 3 O has 17% (and gains 0.27 e)", "closest_of_those_metals": "In–Zn at 2.63 Å, against 6.93 in the perfect film"}, "from_the_chosen_site_Å": 1.41, "film's_change": {"furthest_move": "In by 3.82 Å", "move_over_0.5_Å": "2 In, 2 Zn and 4 O", "bonds_broken": "4 In–O and 1 Zn–O", "bonds_made": "3 In–O and 3 Zn–O"}, "atoms_within_3.5_Å_xyz": "H 0.00 0.00 0.00; O -0.14 -0.76 -0.62; O 0.16 1.18 1.49; Zn -1.29 0.16 -1.99; Zn 1.82 -1.72 -0.43; Zn -0.79 -2.37 0.56; O 3.05 -0.33 -0.36; In 0.09 -0.26 3.09; O -2.47 1.58 -1.14; O 1.05 -2.83 0.92; O -0.25 1.89 -2.59; Ga 1.54 2.49 1.59; O -1.31 -1.90 2.53", "H's_wavenumbers_cm⁻¹": [3319, 1117, 894], "trapped_electrons'_Kohn–Sham_level_eV": {"r²SCAN": -0.69, "HSE06": -1.36, "DD-PBE0": -2.45, "HISS": -1.88, "HSE06, relaxed": -1.42}, "formation_energy_eV": {"r²SCAN": 0.84, "HSE06": 0.65, "DD-PBE0": 0.26, "HISS": 0.67, "HSE06, relaxed": 0.6}, "of_which_the_images'_correction_in_r²SCAN_eV": 0.1, "relaxed_at_+1,_in_r²SCAN_at_the_lower_cutoff": {"over_the_form_given_at_+1_eV": 1.56, "film's_furthest_atom_from_its_first_place_Å": 2.85}}], "level_(+1/−1)_from_the_conduction_edge_eV": {"r²SCAN": 0.72, "HSE06": 0.51, "DD-PBE0": 0.03, "HISS": 0.18, "HSE06, relaxed": 0.47}, "that_level_with_each_form_at_−1_eV": {"searched as H⁻ on metal": {"r²SCAN": 0.77, "HSE06": 0.54, "DD-PBE0": 0.03, "HISS": 0.18, "HSE06, relaxed": 0.49}, "searched as a hydroxyl beside two trapped electrons": {"r²SCAN": 0.72, "HSE06": 0.51, "DD-PBE0": 0.07, "HISS": 0.37, "HSE06, relaxed": 0.47}}, "that_level_with_the_lower_forms_one_hop_away_eV": {"r²SCAN": 0.61, "HSE06": 0.42, "DD-PBE0": -0.09, "HISS": 0.09, "HSE06, relaxed": 0.38}, "stable_charge_at_the_conduction_edge,_before_any_hop": {"r²SCAN": "+1", "HSE06": "+1", "DD-PBE0": "+1", "HISS": "+1", "HSE06, relaxed": "+1"}, "those_methods_agree_on_it": true, "notes": ["In the first form at −1, it settled outside the places or the bonding that were searched, and the values are for where it went.", "In DD-PBE0, the other charge is the stable one after that hop.", "In the second form at −1, a start whose charge was trapped further off, and so doesn't count as this defect's, lay 0.3 eV lower in the search.", "In the second form at −1, the film doesn't go back once the defect is undone, but in r²SCAN stays 1.56 eV over where it began."], "note_on_the_runs": "A run of rough relaxations has up to four, with the time of all and the steps of the longest.", "run_times": ["rough r²SCAN relaxations of a search, in our DFT code, 31 runs (168 to 169 atoms): 49 to 715 s each on 8 vCPUs (AMD EPYC).", "relaxations with a learned potential, and not DFT, 2 runs (169 atoms): 5 to 7 s each on one shared H100.", "r²SCAN relaxation and single point, in our DFT code, 5 runs (168 to 169 atoms): 252 to 818 s each on 8 vCPUs (AMD EPYC, Intel Xeon).", "single points in HSE06, DD-PBE0, HISS, with the search for lower states, in our DFT code, 3 runs (168 to 169 atoms): 39 to 70 s each on one H200.", "HSE06 relaxation and single point, in our DFT code, 3 runs (168 to 169 atoms): 24 to 30 s each on one H200.", "r²SCAN force constants by finite differences, in our DFT code, 3 runs (169 atoms): 312 to 594 s each on 8 vCPUs (AMD EPYC).", "the molecule H₂ in each method, in our DFT code (2 atoms): 47 s on one H200.", "rough r²SCAN relaxations of a search, in our DFT code, 24 runs (168 to 169 atoms): 229 to 2,822 s each on 4 vCPUs (AMD EPYC, Intel Xeon).", "single points in HSE06, DD-PBE0, HISS, with the search for lower states, in our DFT code (169 atoms): 41 s on one H100.", "HSE06 relaxation and single point, in our DFT code (169 atoms): 25 s on one H100.", "single points in r²SCAN, HSE06, DD-PBE0, HISS, with the search for lower states, in our DFT code (168 atoms): 127 s on one H200.", "single points in HSE06, with the search for lower states, in our DFT code (168 atoms): 37 s on one H200."]}